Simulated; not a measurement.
{"formula": "Sr6Co(CN2)2N3", "space_group": "P2_12_12", "property": "orbital make-up of the electronic states", "method": {"name": "r²SCAN, with Löwdin's projections of the states", "program": "our DFT code", "known_error": "In our tests on 61 crystals, our DFT code and VASP agreed within 0.05 eV on a centre and 1 point on a share nine times in ten, but another choice of orbitals often changes a share by 10 to 60% of itself, and typically moves a centre by 0.1 eV, or by 0.3 for an early metal's d and 0.7 for a metal's p."}, "notes": ["Our DFT code projects the states on free atoms' orbitals, made orthogonal by Löwdin's method, and our own script averages over energy, so counts and shares are approximate.", "A shell's centre is the mean energy of the middle 80% of its filled states, over all its element's atoms, and its marks are the means around their 10% and 90% points. Its count includes its share of the bonds, so a formally empty shell has one too.", "What a shell has below the lowest energy that is counted, as in the 2s bands of N, O and F, is left out, so its count can be short.", "Energies are from the valence-band top, and states are counted down to −12 eV. A shell may have gaps between its marks, so its centre is a mean and needn't be a level. Weight in a distant band can pull a mark far out, and the centre too.", "The shares of the highest filled and the lowest empty state are means over any states that are degenerate with them. Those within 0.3 eV can differ, since a flatter band nearby can outweigh that state.", "The rest of the states lies in shells that aren't named, such as most elements' outer s, or in no orbital, as between the atoms. Most metals' empty p shells aren't projected on, so their neighbours' counts and shares take in part of that weight.", "The empty d shell of Sr is projected on for the shares, and not for the counts.", "The d shell of Sr is wide enough to take in part of the neighbours' states, so its weight in the filled states can be too high.", "The remaining notes are on the crystal's structure and ground state.", "r²SCAN can choose the wrong magnetic order, or give one to a crystal that really has none."], "caution": "The crystal's structure or ground state is in some doubt; see the notes after the results.", "structure": {"cell": {"a": 9.853, "b": 14.619, "c": 3.856}, "sites": [["Sr", "4c", 0.0723, 0.3897, 0.4384], ["Sr", "4c", 0.0936, 0.8377, 0.9936], ["Sr", "4c", 0.2453, 0.559, 0.9385], ["Co", "2a", 0, 0, 0.5223], ["C", "4c", 0.2294, 0.2213, 0.6864], ["N", "2b", 0, 0.5, 0.9333], ["N", "4c", 0.136, 0.2498, 0.8688], ["N", "4c", 0.1659, 0.947, 0.5259], ["N", "4c", 0.1687, 0.694, 0.4675]], "relaxed_in": "r²SCAN", "starting_structure": "a calculated one from the Materials Project"}, "values": {"filled_shells": {"Co 3d": {"electrons_per_atom": 7.6, "centre_eV": -1.77, "lower_mark_eV": -4.1, "upper_mark_eV": -0.2}, "C 2p": {"electrons_per_atom": 2.0, "centre_eV": -7.4, "lower_mark_eV": -7.7, "upper_mark_eV": -6.9}, "N 2p": {"electrons_per_atom": 4.4, "centre_eV": -3.74, "lower_mark_eV": -7.7, "upper_mark_eV": -1.1}}, "shares_within_0.3_eV_of_the_valence_band_top_percent": {"Co 3d": 87, "Sr 4d": 7, "N 2p": 4, "the rest": 3}, "shares_within_0.3_eV_of_the_conduction_band_bottom_percent": {"Sr 4d": 75, "N 2p": 9, "Co 3d": 5, "C 2p": 3, "the rest": 8}, "shares_of_the_highest_filled_state_percent": {"Co 3d": 89, "Sr 4d": 5, "N 2p": 3, "the rest": 3}, "shares_of_the_lowest_empty_state_percent": {"Sr 4d": 80, "N 2p": 10, "C 2p": 4, "Co 3d": 2, "the rest": 4}}, "ground_state": {"method": "r²SCAN", "program": "our DFT code", "energy_above_hull_meV_per_atom": 0, "magnetic_order": "antiferromagnetic"}, "notes_on_the_results": {"notes": ["The remaining notes are on the crystal's structure and ground state.", "Without a U, the gap in r²SCAN of a compound with moments on an open d shell can be several times too narrow."]}, "run_times": {"this_property": ["Our DFT code, r²SCAN single point with density of states, 2 runs (64 atoms, 36 k-points, 192-point k-mesh for the density of states, spin-polarised): 11 to 14 min each on 16 vCPUs (AMD EPYC).", "Of these, the runs added for the analysis of the shells (methods run: r²SCAN) used 2.9 vCPU-hours.", "Of these, the runs added for the analysis of the band edges (methods run: r²SCAN) used 3.6 vCPU-hours.", "A calculation may also rest on runs that weren't added for it."]}}